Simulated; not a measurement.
{"molecule": "InMe2(AsH3)", "what": "The cross section and rate for the ionisation of (arsine)dimethylindium by electrons, with its polarisability, in the gas", "formula": "C2H9AsIn", "ligands": {"Me": "methyl", "AsH3": "arsine"}, "about": "Each species is calculated as one molecule in vacuum, in its lowest form found. Molecules are chosen to fill series, and some have never been made.", "series": ["The ions of MMe2(AsH3), in the gas", "The ions of In(AsH3)X2, in the gas", "The ions of InMe2L (L neutral), in the gas", "The ions of InMeₙ(AsH3), in the gas"], "method": {"structure": "The lowest form found of the neutral, a doublet, from starts that the learned potential OrbMol-v2 proposed. It was relaxed in ωB97X-D3(BJ), in PySCF.", "cross_section": "The binary-encounter-Bethe (BEB) model of Kim and Rudd (Phys. Rev. A 50, 3954), a formula with no fitted constant, on the binding and kinetic energies of Hartree–Fock orbitals from PySCF 2.15.1. Those are in def2-TZVP. The level with the largest share (99%) of the orbital that ωB97X-D3(BJ)'s ion lacks is moved to ωB97M-V's vertical ionisation energy, as is any that lies above that, and the others keep Hartree–Fock's energies, which are often too deep. The rates depend strongly on those levels, so they're rougher than the peak. It's the total over all the ions that a collision gives, but leaves out excitation followed by autoionisation. Orbitals of like energies are listed together. Atoms beyond Ne have that basis uncontracted, and SBKJC core potentials, after Huo and Kim (Chem. Phys. Lett. 319, 576). Ionisation from those cores is left out.", "on_G₀W₀'s_levels": "The same sum, on ωB97X-D3(BJ)'s orbitals in that basis, with their binding energies from PySCF's G₀W₀ (density-fitted, by analytic continuation), and with no level moved. Each estimates a band of the photoelectron spectrum, without spin–orbit coupling, though beyond about 20 eV a real band often breaks up into satellites. Levels that DFT puts deeper than 40 eV only keep DFT's energies, and are marked so. A level's make-up is Löwdin's, in the free atoms' orbitals. Each spin has levels of its own, which only roughly stand for the ion's multiplets.", "dipole_and_polarisability": "ωB97M-V without its VV10 term, in PySCF, with all electrons in x2c-TZVPPall and diffuse functions. The polarisability is the electronic part alone, from the dipole in small static fields."}, "checks_against_measurements": ["On 13 measured peak cross sections of main-group molecules (etchants, CO2 and halides of Si, Ga, Ge and Sn), BEB on Hartree–Fock's levels is off by a mean of 1.54 Å² (20.6%), and it misses the limits that were set beforehand (20% in values, 50% in their differences, and 85% of those with the right sign). Its mean signed error is -9.8%, and its largest is 3.71 Å². Its differences between related molecules are 38% off, and 10 of the 11 that are clearly not zero have the right sign. On those 13, BEB on G₀W₀'s levels is off by 22.7%, and misses the limits too. On 7 more (alcohols, oxides of nitrogen and C2H2), which are too few to judge, the two are off by 12.5% and 20.6%, or 16.1% and 19.5% with a rough value for SiMe4.", "The rates, and the cross sections away from the peak, aren't checked.", "On 240 measured photoelectron bands up to 20 eV, of 50 small closed-shell molecules with no metal (matched in order), G₀W₀ is off by a mean of 0.24 eV (1.6%) and at most 1.0 eV, which passes the limit of 3% that was set beforehand. On 58 measured first bands of closed shells, many with heavy atoms, G₀W₀ is off by a mean of 0.15 eV (1.3%) and at most 0.5 eV, which passes the limit of 3% that was set beforehand. Radicals' aren't checked.", "On 16 measured polarisabilities (of hydrides, halides, three metallocenes and OsO4), ωB97M-V is off by a mean of 0.31 Å³ (3.6%), which passes the limit of 6% that was set beforehand, as do its trends. It had no case like this one, so this counts as unchecked."], "vertical_ionisation_energy_eV": {"ωB97M-V": 6.2, "PBE0-D3(BJ)": 6.18, "r²SCAN-D4": 6.24, "B2GP-PLYP-D3(BJ)": 6.15, "CCSD(T)": 6.18}, "Hartree–Fock_orbitals_[binding_eV,kinetic_eV,electrons]": [[6.6, 18.8, 1, "moved to the ionisation energy"], [9.1, 29.9, 1], [9.7, 30.7, 1], [10.4, 22.3, 1], [10.8, 21.3, 1], [13.1, 18.7, 1], [13.9, 19.5, 1], [14.2, 24.9, 7], [14.4, 23.3, 1], [14.6, 15.5, 4], [23.8, 17.5, 1], [23.8, 21.2, 1], [23.9, 41.5, 2], [24.2, 28.5, 1], [24.4, 33.0, 1], [26.9, 118.4, 10], [96.3, 89.6, 6], [143.5, 59.7, 2], [304.4, 436.0, 4]], "BEB_cross_section_Å²": {"8 eV": 0.524, "10 eV": 1.13, "12 eV": 2.04, "15 eV": 3.68, "20 eV": 7.39, "30 eV": 12.0, "50 eV": 15.4, "70 eV": 15.9, "100 eV": 15.1, "200 eV": 11.7, "500 eV": 6.83, "1000 eV": 4.15}, "its_peak": {"eV": 66, "Å²": 15.9}, "BEB_rate_coefficient_for_Maxwellian_electrons_m³_per_s": {"kT = 2 eV": {"value": 1.5e-15, "with_the_methods'_highest_and_lowest_ionisation_energies": [1.4e-15, 1.5e-15]}, "kT = 3 eV": {"value": 6.9e-15, "with_the_methods'_highest_and_lowest_ionisation_energies": [6.8e-15, 7e-15]}, "kT = 5 eV": {"value": 3.1e-14, "with_the_methods'_highest_and_lowest_ionisation_energies": [3.1e-14, 3.1e-14]}, "kT = 10 eV": {"value": 1.3e-13, "with_the_methods'_highest_and_lowest_ionisation_energies": [1.3e-13, 1.3e-13]}}, "on_G₀W₀'s_levels": {"G₀W₀_levels_[binding_eV,kinetic_eV,electrons,make-up]": [[6.3, 21.1, 1, "44% In 5p, 23% In 5s"], [8.6, 31.1, 1, "76% C 2p"], [9.1, 32.0, 1, "77% C 2p"], [10.1, 22.4, 1, "38% As 4p, 27% C 2p"], [10.3, 21.9, 1, "42% As 4p, 23% C 2p"], [12.6, 21.6, 1, "39% C 2p, 22% In 5s"], [13.2, 25.3, 7, "55% C 2p, 36% H 1s"], [13.3, 19.7, 1, "36% C 2p, 21% As 4p"], [13.4, 25.6, 1, "56% C 2p, 38% H 1s"], [13.9, 15.2, 4, "50% H 1s, 44% As 4p"], [21.0, 46.0, 4, "42% C 2s, 36% H 1s"], [21.5, 16.4, 2, "54% As 4s, 32% H 1s"], [23.2, 114.5, 9, "93% In 4d"], [23.4, 107.4, 1, "87% In 4d"], [84.0, 89.9, 6, "100% In 4p", "DFT's"], [127.2, 60.5, 2, "99% In 4s", "DFT's"], [278.6, 435.6, 4, "99% C 1s", "DFT's"]], "BEB_cross_section_Å²": {"8 eV": 0.438, "10 eV": 1.11, "12 eV": 2.12, "15 eV": 4.28, "20 eV": 8.28, "30 eV": 13.5, "50 eV": 17.1, "70 eV": 17.5, "100 eV": 16.6, "200 eV": 12.8, "500 eV": 7.46, "1000 eV": 4.53}, "its_peak": {"eV": 64, "Å²": 17.5}, "BEB_rate_coefficient_for_Maxwellian_electrons_m³_per_s": {"kT = 2 eV": 1.4e-15, "kT = 3 eV": 7.3e-15, "kT = 5 eV": 3.4e-14, "kT = 10 eV": 1.4e-13}, "agreement": "Its first level, at 6.32 eV, is 2% above ωB97M-V's vertical ionisation energy. Its peak is 10% above that on Hartree–Fock's levels, and its rate at kT = 3 eV is 6% above theirs."}, "in_ωB97M-V": {"dipole_moment_D": 2.51, "mean_polarisability_Å³": 17.7}, "atoms_in_ωB97X-D3(BJ)_Å": "In 0.000 0.000 0.000; C 0.160 0.120 -2.174; H 1.221 0.112 -2.473; H -0.335 -0.744 -2.648; H -0.292 1.046 -2.561; C 0.005 -1.954 0.974; H -0.474 -2.710 0.330; H -0.525 -1.924 1.939; H 1.041 -2.274 1.167; As -2.846 0.313 0.063; H -3.392 1.622 -0.454; H -3.488 0.390 1.427; H -3.909 -0.564 -0.567", "run_times": ["ωB97X-D3(BJ) relaxations of a neutral species, with its vibrations, and its single points in four functionals and with spin–orbit coupling, and its ions at that structure, its Hartree–Fock orbitals and its dipole in small fields, in PySCF (13 atoms): 639 s on 8 vCPUs (AMD EPYC).", "ωB97X-D3(BJ) single points of a neutral and its cation, with the neutral's Hartree–Fock orbitals and G0W0 levels, in PySCF (13 atoms): 177 s on 4 vCPUs (AMD EPYC)."]}